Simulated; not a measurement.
{"formula": "AuAlSe2", "space_group": "I-42m", "property": "Bader charges", "method": {"name": "r²SCAN+rVV10, with Bader's analysis of the density", "program": "our DFT code", "known_error": "In our tests on over 100 crystals, our DFT code's and VASP's mean charges of an element differed by 0.01 e in the median, and by about 0.3 e at most, in perchlorates, where our DFT code's match a calculation with all the electrons."}, "notes": ["A Bader charge is not an oxidation state: in a salt it's usually smaller, and in an alloy it also counts how the atoms share the space.", "Our own script averages the atoms' charges, and gives any maximum of the density on a bond between two like atoms of a non-metal or metalloid to those atoms.", "The values leave out spin–orbit coupling.", "The remaining notes are on the crystal's structure and ground state.", "The gap in r²SCAN+rVV10 is typically 20 to 30% too narrow, by our tests.", "With spin–orbit coupling a gap in r²SCAN+rVV10 is usually too narrow, so it needn't be nearer the real one than the gap without."], "caution": "The crystal's structure or ground state is in some doubt; see the notes after the results.", "structure": {"cell": {"a": 5.603, "c": 12.926}, "sites": [["Au", "4e", 0, 0, 0.1084], ["Al", "4d", 0, 0.5, 0.25], ["Se", "8i", 0.2007, 0.2007, 0.3612]], "relaxed_in": "r²SCAN+rVV10", "starting_structure": "a calculated one from the Open Quantum Materials Database"}, "values": {"mean_charges_e": {"Au": -0.09, "Al": 2.16, "Se": -1.04}, "mean_basin_volumes_Å3": {"Au": 27.3, "Al": 6.8, "Se": 33.7}}, "ground_state": {"method": "r²SCAN+rVV10", "program": "our DFT code", "energy_above_hull_meV_per_atom": 91, "magnetic_order": "none"}, "notes_on_the_results": {"notes": ["The remaining notes are on the crystal's structure and ground state.", "Another structure of this formula, one built by analogy with a form of AuAlTe₂, in space group Ibam, lies 90 meV per atom below the crystal."]}, "run_times": {"this_property": ["Our DFT code, r²SCAN+rVV10 single point with Bader charges (8 atoms, 200 k-points): 43 s on 4 vCPUs (Intel Xeon)."]}}